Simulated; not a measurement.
{"series": "V on Hf's site in different crystals", "what_changes": "the host, in order of its band gap", "about": "These values are gathered from the members' own records, and the series may have further members that aren't given here. A pair of members is compared in the methods that have both. The methods disagree on it if two put it in opposite orders, each by more than any stated margin, and it's otherwise too close to tell if one is within that margin. Signs are counted likewise. A percentage is null where the mean size is within the margin. Agreement between methods doesn't show that they're right.", "quantities": [{"quantity": "the donor level, at which it stops being positive, in eV below the conduction-band bottom", "methods_and_checks": ["Each member is one guest atom in a supercell at one k-point, corrected for the cell's size, and usually by a larger cell in r²SCAN, which in narrow gaps has four. With VASP its structures were searched for in PBEsol and relaxed in r²SCAN, with rVV10 where that is named. The hybrids HSE06 and DD-RSH-CAM, in our DFT code, start mainly from those and from each other's, and r²SCAN's levels are set against HSE06's band edges, so the three aren't independent. Spin–orbit coupling is left out. Where an element has several sites, members may be on different ones. A value that isn't settled is left out, and the members' own records have further doubts. On 104 measured levels r²SCAN was 14% of the gap off on average, which passed our mark. It missed on 3d metals on a site and in Ge. On 105 measured levels HSE06 was 13% of the gap off on average, which passed our mark. It missed on 3d metals on a site, on interstitials and in Ge. On 98 measured levels DD-RSH-CAM was 16% of the gap off on average, which passed our mark. It missed on 3d metals on a site, on interstitials, in Ge, on single acceptors, on interstitial hydrogen and on 3d metals. The tests of the method as it's run here weren't blind: the calculation, and our rules for which values count, were refined after results on those cases had been seen, though nothing was fitted to them. In earlier blind tests against measurement, all three passed our mark on hydrogen and missed it on single donors, and r²SCAN passed it on 3d metals and missed it on single acceptors. A level in the gap is never negative, so the tally of signs says nothing here."], "members": [{"member": "HfS2 (P-3m1)", "note": "None was found in HSE06 and DD-RSH-CAM.", "r²SCAN+rVV10": 1.54}, {"member": "HfO2 (P2_1/c)", "note": "It was also given starting structures that our other runs suggested, which other members may have lacked.", "r²SCAN": 3.74, "HSE06": 4.11, "DD-RSH-CAM": 5.06}, {"member": "HfO2 (Pca2_1)", "r²SCAN": 3.98, "HSE06": 4.38, "DD-RSH-CAM": 5.27}, {"member": "HfO2 (P4_2/nmc)", "note": "It has no larger supercell.", "r²SCAN": 3.51, "HSE06": 3.72, "DD-RSH-CAM": 4.59}, {"member": "HfSiO4 (I4_1/amd)", "r²SCAN": 5.46, "HSE06": 6.12, "DD-RSH-CAM": 7.77}], "agreement": {"margin": 0.05, "all methods": {"on_each_member's_sign": {"agree": 4, "disagree": 0}, "on_each_pair's_order": {"agree": 6, "disagree": 0}}, "HSE06 against r²SCAN": {"on_each_member's_sign": {"agree": 4, "disagree": 0}, "on_each_pair's_order": {"agree": 6, "disagree": 0}, "mean_difference": 0.41, "mean_absolute_difference_as_percent_of_the_mean_size": 9.8, "mean_absolute_difference_in_changes_between_members_as_percent_of_their_mean_size": 22.7}, "DD-RSH-CAM against r²SCAN": {"on_each_member's_sign": {"agree": 4, "disagree": 0}, "on_each_pair's_order": {"agree": 6, "disagree": 0}, "mean_difference": 1.5, "mean_absolute_difference_as_percent_of_the_mean_size": 35.9, "mean_absolute_difference_in_changes_between_members_as_percent_of_their_mean_size": 61.1}}}, {"quantity": "the acceptor level, at which it turns negative, in eV above the valence-band top", "methods_and_checks": ["Each member is one guest atom in a supercell at one k-point, corrected for the cell's size, and usually by a larger cell in r²SCAN, which in narrow gaps has four. With VASP its structures were searched for in PBEsol and relaxed in r²SCAN, with rVV10 where that is named. The hybrids HSE06 and DD-RSH-CAM, in our DFT code, start mainly from those and from each other's, and r²SCAN's levels are set against HSE06's band edges, so the three aren't independent. Spin–orbit coupling is left out. Where an element has several sites, members may be on different ones. A value that isn't settled is left out, and the members' own records have further doubts. On 104 measured levels r²SCAN was 14% of the gap off on average, which passed our mark. It missed on 3d metals on a site and in Ge. On 105 measured levels HSE06 was 13% of the gap off on average, which passed our mark. It missed on 3d metals on a site, on interstitials and in Ge. On 98 measured levels DD-RSH-CAM was 16% of the gap off on average, which passed our mark. It missed on 3d metals on a site, on interstitials, in Ge, on single acceptors, on interstitial hydrogen and on 3d metals. The tests of the method as it's run here weren't blind: the calculation, and our rules for which values count, were refined after results on those cases had been seen, though nothing was fitted to them. In earlier blind tests against measurement, all three passed our mark on hydrogen and missed it on single donors, and r²SCAN passed it on 3d metals and missed it on single acceptors. A level in the gap is never negative, so the tally of signs says nothing here."], "members": [{"member": "HfS2 (P-3m1)", "r²SCAN+rVV10": 0.65, "HSE06": 0.39, "DD-RSH-CAM": 0.13}, {"member": "HfO2 (P2_1/c)", "note": "It was also given starting structures that our other runs suggested, which other members may have lacked.", "r²SCAN": 2.67, "HSE06": 2.46, "DD-RSH-CAM": 2.58}, {"member": "HfO2 (Pca2_1)", "r²SCAN": 2.66, "HSE06": 2.48, "DD-RSH-CAM": 2.65}, {"member": "HfO2 (P4_2/nmc)", "note": "It has no larger supercell.", "r²SCAN": 3.0, "HSE06": 2.83, "DD-RSH-CAM": 2.97}, {"member": "HfSiO4 (I4_1/amd)", "r²SCAN": 2.92, "HSE06": 2.54, "DD-RSH-CAM": 2.7}], "agreement": {"margin": 0.05, "all methods": {"on_each_member's_sign": {"agree": 5, "disagree": 0}, "on_each_pair's_order": {"agree": 8, "disagree": 0, "too_close_to_tell": 2}}, "DD-RSH-CAM against HSE06": {"on_each_member's_sign": {"agree": 5, "disagree": 0}, "on_each_pair's_order": {"agree": 8, "disagree": 0, "too_close_to_tell": 2}, "mean_difference": 0.066, "mean_absolute_difference_as_percent_of_the_mean_size": 7.9, "mean_absolute_difference_in_changes_between_members_as_percent_of_their_mean_size": 18.1}, "r²SCAN against HSE06": {"on_each_member's_sign": {"agree": 4, "disagree": 0}, "on_each_pair's_order": {"agree": 5, "disagree": 0, "too_close_to_tell": 1}, "mean_difference": 0.235, "mean_absolute_difference_as_percent_of_the_mean_size": 9.1, "mean_absolute_difference_in_changes_between_members_as_percent_of_their_mean_size": 56.4}}}, {"quantity": "formation energy from the elements at 0 K, with the Fermi level in mid-gap, in eV", "methods_and_checks": ["The guest comes from its element at 0 K, and any atom that it replaces returns to its own, so no compound limits their chemical potentials. The Fermi level is in the middle of HSE06's gap, and each method has its own lowest charge there. The elements have r²SCAN's structures and magnetic orders in each method, but for weak moments and moves worth under 0.05 eV, and any change that r²SCAN found in a larger supercell is added in each. Unless it's noted otherwise, the r²SCAN and rev-vdW-DF2 values are VASP's, shifted by our DFT code's difference from it on single points in r²SCAN. The HSE06 value comes from the same code and supercells as its levels, with no dispersion forces. The rev-vdW-DF2 value comes from single points in VASP on r²SCAN's structures and spins, at each charge within 0.5 eV of the lowest in r²SCAN. HSE06's and rev-vdW-DF2's formation energies haven't been checked against measurements."], "members": [{"member": "HfS2 (P-3m1)", "note": "HSE06's value rests on elemental Hf and V, and a hybrid is poorly suited to a metal with partly filled d bands.", "r²SCAN+rVV10": 2.63, "HSE06": 1.98, "rev-vdW-DF2": 2.78}, {"member": "HfO2 (P2_1/c)", "note": "The charge in mid-gap is −1 in r²SCAN, −1 in HSE06, 0 in rev-vdW-DF2. HSE06's value rests on elemental Hf and V, and a hybrid is poorly suited to a metal with partly filled d bands. The shift of VASP's values is 0.30 eV downwards. It was also given starting structures that our other runs suggested, which other members may have lacked.", "r²SCAN": 4.3, "HSE06": 3.57, "rev-vdW-DF2": 4.44}, {"member": "HfO2 (Pca2_1)", "note": "HSE06's value rests on elemental Hf and V, and a hybrid is poorly suited to a metal with partly filled d bands. The shift of VASP's values is 0.29 eV downwards.", "r²SCAN": 4.08, "HSE06": 3.35, "rev-vdW-DF2": 4.44}, {"member": "HfO2 (P4_2/nmc)", "note": "The charge in mid-gap is −1 in r²SCAN, 0 in rev-vdW-DF2. The shift of VASP's values is 0.32 eV downwards. It has no larger supercell.", "r²SCAN": 3.94, "rev-vdW-DF2": 4.16}, {"member": "HfSiO4 (I4_1/amd)", "note": "HSE06's value rests on elemental Hf and V, and a hybrid is poorly suited to a metal with partly filled d bands. The shift of VASP's values is 0.28 eV downwards.", "r²SCAN": 4.93, "HSE06": 4.15, "rev-vdW-DF2": 5.33}], "agreement": {"margin": 0.1, "all methods": {"on_each_member's_sign": {"agree": 5, "disagree": 0}, "on_each_pair's_order": {"agree": 8, "disagree": 0, "too_close_to_tell": 1}}, "HSE06 against rev-vdW-DF2": {"on_each_member's_sign": {"agree": 4, "disagree": 0}, "on_each_pair's_order": {"agree": 5, "disagree": 0, "too_close_to_tell": 1}, "mean_difference": -0.985, "mean_absolute_difference_as_percent_of_the_mean_size": 23.2, "mean_absolute_difference_in_changes_between_members_as_percent_of_their_mean_size": 17.8}, "r²SCAN against rev-vdW-DF2": {"on_each_member's_sign": {"agree": 4, "disagree": 0}, "on_each_pair's_order": {"agree": 5, "disagree": 0, "too_close_to_tell": 1}, "mean_difference": -0.28, "mean_absolute_difference_as_percent_of_the_mean_size": 6.1, "mean_absolute_difference_in_changes_between_members_as_percent_of_their_mean_size": 26.2}}}]}